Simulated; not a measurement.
{"film": "amorphous In–Al–Zn oxide (In:Al:Zn = 3:1:2)", "defect": "an oxygen vacancy", "series": "Oxygen vacancies in amorphous In–Al–Zn oxide (In:Al:Zn = 3:1:2), from site to site", "method": "Plane-wave PAW DFT in our DFT code, at the one k-point (¼, ¼, ¼) and at the film's own fixed lattice. r²SCAN found the structures, with the middle of a smooth cutoff at 330 eV in the searches and then at 540 eV. HSE06, DD-PBE0 and HISS are single points at those structures, at 510 eV. DD-PBE0 has 1/ε∞ = 0.274 of exact exchange, by the film's calculated ε∞, and HISS is a double range-separated hybrid. An even number of electrons was relaxed without spin, and then tested for a lower magnetic state in r²SCAN, but in the hybrids only at saddles with a narrow gap. \"HSE06, relaxed\" is no single point, but has each structure converged again in HSE06. At each charge DFT relaxed starting structures about the site, and for a full shell that stayed there a learned potential proposed more. The lowest form at the site was taken, which needn't be the lowest in the cell. Where hops were searched, it then settled, step by step, into any lower minimum that it reaches with its electrons kept, either over less than 0.2 eV or, if that minimum is no hop away, by a way no higher than its lowest hop. Values are for the settled form unless they say otherwise. A vacancy lies at that O site of the perfect film which is left over when all O are matched to those by the least movement, so it can move while trapped electrons stay on some of the same metals. An ionised one often settles at another site, and its main level then includes that move. Annealing, which wasn't done, would let an ionised one find lower sites and the glass close up further about it, and so raise its levels. Where no other start held two electrons, some moved metals or an O by 1 to 3 Å to make room for them, and how fast such a form arises is unknown. A formation energy has the Fermi level at the conduction edge, counts O from ½O₂ and H from ½H₂ at rest, and has Kumagai and Oba's correction for a charge's images. A level (q/q′) is the Fermi level at which those charges tie. Levels are counted from the same method's conduction edge in the perfect cell, with its atoms at rest, so a negative one is in the gap and a positive one in the band. That edge is at Γ, from a 2×2×2 mesh. Electrons that spread over more than a quarter of the atoms are the band's, and give no value. Atoms' shares and charges, lengths and harmonic wavenumbers are r²SCAN's. A free energy adds the ideal gas and three modes for each atom that comes or goes, and no other change in the film's vibrations or edges. To see whether the glass itself had relaxed, each full shell's form was undone, with any missing O put back in the best of up to 25 holes. A form one hop away wasn't, and may include such a gain. It's the end of one of the lowest few hops, and others may end lower. A metal counts as bonded to O and to H within 2.65 and 2.45 Å for In, 2.35 and 2.2 Å for Al and 2.5 and 2.25 Å for Zn. A bond to O is broken or made if it passes that by 0.15 Å on both sides. Coordinates are in Å from the O, the vacant site, the H or the middle of two H.", "film's_making": "The film is modelled by 6 cubic and periodic cells of 154 atoms, with no surface and no hydrogen of their own. They're fully oxidised (In at +3, Al at +3, Zn at +2), so no cation dopes them, and they have no carriers. A learned potential cooled each from a melt, at 30 K/ps from 1,900 to 700 K, at no pressure. Its cations began mixed at random, and cells so small can't show whether they would separate. r²SCAN relaxed the cells to zero pressure, though a cube keeps a shear stress, mostly of 1 to 2 GPa, and aged them: it put a vacancy (neutral, and +2) or a proton at each O, or a hydride beside each metal atom, relaxed, undid that and relaxed again, and kept forms that were over 0.04 eV lower with no O–O or metal–metal bond. A wider search can still find lower ones. A sputtered or ALD film isn't made so, and its structure may differ.", "known_errors": "A random sample of defects was repeated, across some tens of amorphous oxides of In or Sn with various other cations. At the same structures, 34 r²SCAN levels differed in VASP by 0.03 eV, and 70 formation energies by 0.05 (root mean squares; 2 and 4% of the gap). From each method's conduction edge, 136 levels lay on average 0.53 eV higher in r²SCAN than in the RPA with G₀W₀'s edge, and 0.38 higher in HSE06 (20 and 14% of G₀W₀'s gap). DD-PBE0's and HISS's differed from the RPA's by 2 and 4% of it (root mean squares), though their gaps are 19 and 23% wider. None of those was a one-electron level, or that of a hydroxyl's own search. The following tests are of the same methods in amorphous In–Ga–Zn oxides, and not in this film. At 34 sites r²SCAN's search was repeated with twice the effort and another seed. Of their 60 forms, 49 kept their energy within 0.05 eV. Seven came out lower, by up to 0.4 eV (about 30% of r²SCAN's gap), and four higher, by up to 0.75. Forms in five compositions were relaxed again in cells eight times as large, in r²SCAN at the lower cutoff and with no new search. Some bare vacancies then gave their electrons to the band, and fell by 0.4 to 1.5 eV (30% of r²SCAN's gap or more), so the small cell can hold forms that a film wouldn't. They were all three neutral ones whose filled level lay within 0.3 eV of the conduction edge, three of 13 from there to 0.7, and seven of nine at +1 within 0.6, but none of 13 deeper forms. With electrons kept at the defect, 39 levels moved by 0.05 eV (root mean square; 4% of that gap), and 81 formation energies by 0.06, but 20 others, in which more than five atoms move over 0.5 Å, by 0.18 (15%). Where the ionised vacancy barely stays at its site, how far it settles depends on the search. ", "lab_check": "Nothing that this method gives for defects in this film has been checked against measurements. Against six measured amorphous oxides with Sn or Mg, HSE06's gaps were on average 31% too narrow, and HISS's and DD-PBE0's 12 and 15% off (root mean squares). What follows is of the same method in oxides of In, Ga and Zn alone. We found no measured thermodynamic level or formation energy of this defect in an amorphous film, so those and their trends with composition are unchecked. In crystalline ZnO, each method makes the vacancy deep, with no stable +1 charge, as is observed. Its filled level's depth there was 32% (1.0 eV) less than its absorption peak's energy in HSE06, which misses our bar of 0.8 eV, and 9 to 11% less in DD-PBE0 and HISS. With no bar set, 53 neutral vacancies' filled levels in amorphous InGaZnO₄ were compared with the mean optical depths of states in two sorts of transistor, which were put down to vacancies only by comparison with DFT. On average HSE06's were 17 and 31% too shallow, DD-PBE0's 36 and 13% too deep, and HISS's within 15%. HSE06's gap of amorphous InGaZnO₄ is 21% under measured ones, and DD-PBE0's and HISS's are 8 to 9% over.", "cell": {"atoms": "In33 Al11 Zn22 O88", "side_Å": 12.46, "film's_density_g/cm³": 5.88}, "site": "cell 4, site 138 (In3Zn), an O that was chosen at random, apart from its cell's others", "that_O_in_the_perfect_film": {"its_metals_(and_how_many_O_each_has)": "In at 2.07 Å (5 O), In at 2.13 Å (6 O), Zn at 2.17 Å (5 O), In at 2.53 Å (6 O)", "Bader_charge_e": -1.28, "electron's_potential_energy_over_the_mean_at_O_eV": 0.2, "atoms_within_3.5_Å_xyz": "O 0.00 0.00 0.00; In -0.84 0.94 1.64; In 1.63 1.20 -0.68; Zn -0.81 -0.05 -2.01; In -0.71 -2.37 0.50; O -0.66 -2.04 -1.65; O -2.02 -0.74 1.75; O 1.20 0.02 -2.54; O 0.91 -2.02 1.82; O 0.29 2.81 -0.80; Zn 1.27 -1.97 -2.03; O 3.07 -0.28 -0.50; O -1.99 1.63 -1.91; O -1.87 2.60 0.80; In 2.74 -1.77 0.88; Al -1.45 2.93 -0.87"}, "cell's_gap_eV": {"r²SCAN": 1.28, "HSE06": 2.36, "DD-PBE0": 3.29, "HISS": 3.26, "HSE06, relaxed": 2.42}, "calculated_static_permittivity_in_the_correction": 13.8, "charges": [{"charge": "+2", "starting_structures": "26, of which 2 went to another place or bonding", "film's_change": {"furthest_move": "O by 1.29 Å", "move_over_0.5_Å": "8 O, 1 In, 2 Al and 1 Zn", "bonds_broken": "3 In–O, 2 Al–O and 1 Zn–O", "bonds_made": "1 In–O, 2 Al–O and 3 Zn–O"}, "atoms_within_3.5_Å_xyz": "In 1.72 1.28 -0.56; Zn -0.94 -0.18 -2.17; O 1.09 0.02 -2.12; O -1.89 -0.35 1.53; O -0.68 -1.98 -1.52; O 0.05 2.55 -0.62; In -0.75 -2.50 0.56; O 0.95 -2.04 1.72; Zn 1.30 -1.95 -1.84; In -1.73 1.81 1.76; O 3.12 -0.23 -0.42; O -1.94 1.41 -2.36; Al -1.64 2.71 -1.16; O -2.75 2.09 0.04", "formation_energy_eV": {"r²SCAN": 2.72, "HSE06": 2.83, "DD-PBE0": 3.65, "HISS": 3.83, "HSE06, relaxed": 2.89}, "of_which_the_images'_correction_in_r²SCAN_eV": 0.25, "a_lower_form_one_hop_away": {"hop": "the vacancy moves", "barrier_in_r²SCAN_eV": 1.17, "formation_energy_eV": {"r²SCAN": 2.38, "HSE06": 2.34, "DD-PBE0": 3.13, "HISS": 3.16, "HSE06, relaxed": 2.41}}}, {"charge": "+1", "starting_structures": "6, of which 1 gave electrons to the conduction band", "trapped_electrons": {"of_the_highest_filled_level": "In with 4 O has 26% (and gains 0.40 e), In with 5 O has 13% (and gains 0.22 e)", "closest_of_those_metals": "In–In at 3.26 Å, against 3.39 in the perfect film"}, "film's_change": {"furthest_move": "In by 0.28 Å"}, "trapped_electrons'_Kohn–Sham_level_eV": {"r²SCAN": -0.76, "HSE06": -1.3, "DD-PBE0": -2.15, "HISS": -1.88}, "formation_energy_eV": {"r²SCAN": 3.22, "HSE06": 3.27, "DD-PBE0": 3.72, "HISS": 4.04}, "of_which_the_images'_correction_in_r²SCAN_eV": 0.11}, {"charge": "0", "starting_structures": "39", "trapped_electrons": {"of_the_highest_filled_level": "In with 3 O has 24% (and gains 0.71 e), In with 5 O has 14% (and gains 0.38 e)", "closest_of_those_metals": "In–In at 2.76 Å, against 3.39 in the perfect film"}, "film's_change": {"furthest_move": "O by 0.75 Å", "move_over_0.5_Å": "2 O and 1 In", "bonds_broken": "2 In–O and 1 Al–O", "bonds_made": "1 In–O and 1 Zn–O"}, "atoms_within_3.5_Å_xyz": "In -0.39 0.80 1.30; In 1.61 1.21 -0.55; Zn -0.87 -0.03 -2.24; O -0.69 -1.90 -1.45; O -1.85 -0.70 1.62; O 1.11 0.06 -2.51; O 0.88 -1.98 1.78; In -0.82 -2.61 0.67; Zn 1.26 -1.90 -1.94; O 0.35 2.91 -0.82; O 3.02 -0.35 -0.57; O -1.77 2.47 0.80; O -1.89 1.69 -1.91; Al -1.39 2.96 -0.83; In 2.74 -1.79 0.88", "trapped_electrons'_Kohn–Sham_level_eV": {"r²SCAN": -0.75, "HSE06": -1.33, "DD-PBE0": -2.16, "HISS": -1.85, "HSE06, relaxed": -1.39}, "formation_energy_eV": {"r²SCAN": 2.79, "HSE06": 2.47, "DD-PBE0": 2.49, "HISS": 2.72, "HSE06, relaxed": 2.48}}], "level_(+2/0)_from_the_conduction_edge_eV": {"r²SCAN": 0.04, "HSE06": -0.18, "DD-PBE0": -0.58, "HISS": -0.56, "HSE06, relaxed": -0.21}, "that_level_with_the_lower_forms_one_hop_away_eV": {"r²SCAN": 0.2, "HSE06": 0.06, "DD-PBE0": -0.32, "HISS": -0.22, "HSE06, relaxed": 0.03}, "stable_charge_at_the_conduction_edge,_before_any_hop": {"r²SCAN": "+2", "HSE06": "0", "DD-PBE0": "0", "HISS": "0", "HSE06, relaxed": "0"}, "those_methods_agree_on_it": false, "levels_with_every_charge_at_the_chosen_site_eV": {"(+2/+1)": {"r²SCAN": 0.51, "HSE06": 0.44, "DD-PBE0": 0.08, "HISS": 0.2}, "(+1/0)": {"r²SCAN": -0.44, "HSE06": -0.81, "DD-PBE0": -1.23, "HISS": -1.32}}, "correlation_energy_U_there,_the_second_electron's_level_less_the_first's_eV": {"r²SCAN": -0.94, "HSE06": -1.25, "DD-PBE0": -1.31, "HISS": -1.52}, "notes": ["At charge +2, the film doesn't go back once the defect is undone, but in r²SCAN stays 0.09 eV over where it began.", "At charge +1, relaxing in HSE06 led to another structure, with a move of 0.7 Å, so that has no value.", "In HSE06 and relaxed HSE06, the other charge is the stable one after that hop."], "note_on_the_runs": "A run of rough relaxations has up to four, with the time of all and the steps of the longest.", "run_times": ["rough r²SCAN relaxations of a search, in our DFT code, 40 runs (153 to 154 atoms): 69 to 2,158 s each on 4 vCPUs (AMD EPYC, AMD EPYC 9755, Intel Xeon).", "relaxations with a learned potential, and not DFT, 2 runs (153 atoms): 6 s each on one shared H100.", "r²SCAN relaxation and single point, in our DFT code, 6 runs (153 to 154 atoms): 127 to 457 s each on 8 vCPUs (AMD EPYC, AMD EPYC 9755).", "single points in HSE06, DD-PBE0, HISS, with the search for lower states, in our DFT code, 4 runs (153 to 154 atoms): 37 to 154 s each on one H100.", "HSE06 relaxation and single point, in our DFT code, 4 runs (153 to 154 atoms): 19 to 62 s each on one H100.", "the molecule O₂ in each method, in our DFT code (2 atoms): 195 s on 8 vCPUs (AMD EPYC).", "r²SCAN force constants by finite differences, in our DFT code (154 atoms): 182 s on 8 vCPUs (AMD EPYC 9755).", "single points in r²SCAN, HSE06, DD-PBE0, HISS, with the search for lower states, in our DFT code (154 atoms): 97 s on one H100.", "single points in HSE06, with the search for lower states, in our DFT code (154 atoms): 32 s on one H100."]}